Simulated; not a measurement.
{"formula": "Sr3MgZn2", "space_group": "P4/mmm", "property": "Bader charges", "method": {"name": "r²SCAN, with Bader's analysis of the density", "program": "our DFT code", "known_error": "In our tests on over 100 crystals, our DFT code's and VASP's mean charges of an element differed by 0.01 e in the median, and by about 0.3 e at most, in perchlorates, where our DFT code's match a calculation with all the electrons."}, "notes": ["Sites are numbered by element in the order of the structure's list, and are given only where an element's atoms differ by 0.05 e or more.", "A Bader charge is not an oxidation state: in a salt it's usually smaller, and in an alloy it also counts how the atoms share the space.", "Our own script averages the atoms' charges, and gives any maximum of the density on a bond between two like atoms of a non-metal or metalloid to those atoms.", "Electrons between the atoms, as in an electride, count as an atom's unless the density has a maximum there."], "structure": {"cell": {"a": 3.915, "c": 12.399}, "sites": [["Sr", "1a", 0, 0, 0], ["Sr", "2g", 0, 0, 0.3093], ["Mg", "1d", 0.5, 0.5, 0.5], ["Zn", "2h", 0.5, 0.5, 0.159]], "relaxed_in": "r²SCAN", "starting_structure": "a calculated one from the Alexandria database"}, "values": {"mean_charges_e": {"Sr": 1.19, "Mg": -0.91, "Zn": -1.33}, "charges_of_unlike_sites_e": {"Sr1": 1.24, "Sr2": 1.17}, "mean_basin_volumes_Å3": {"Sr": 23.2, "Mg": 44.1, "Zn": 38.1}}, "ground_state": {"method": "r²SCAN", "program": "our DFT code", "energy_above_hull_meV_per_atom": 39, "magnetic_order": "none"}, "run_times": {"this_property": ["Our DFT code, r²SCAN single point with Bader charges (6 atoms, 486 k-points): 11 s on 4 vCPUs (AMD EPYC)."]}}